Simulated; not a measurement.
{"conductor": "PtAl (B20)", "space_group": "P2_13 (198)", "shape": "a free-standing (110) film with both faces ending in Al that, as cut, lies 0.65 Å above the next layer, of Al and Pt", "atoms_in_the_bare_cut's_repeat": "Al12Pt12", "nominal_thickness_nm_at_r²SCAN's_lattice": 1.03, "series": ["The (110) films of PtAl (B20) with both faces ending in Al that, as cut, lies 0.65 Å above the next layer, of Al and Pt", "Conductors' bare films of about 1.15 nm in thickness"], "about": "The ballistic conductance counts the channels that are open along the current, with the atoms at rest. It's the most that this perfect periodic structure could pass, with ideal contacts, and isn't a resistivity: a real line conducts far less once it's longer than a mean free path, and roughness can scatter its surface's states most.", "method": "Plane-wave PAW DFT in VASP, in r²SCAN, PBEsol, RPBE and PBEsol+SOC, at 450 eV, with the datasets Al and Pt, about 15 Å of vacuum and no dipole correction. The structure is r²SCAN's, and in PBEsol and RPBE it's scaled evenly to that method's own bulk volume, without being relaxed again. PBEsol+SOC adds spin–orbit coupling to PBEsol's converged potential, without further self-consistency. The self-consistent run, which gives the work function, has a Gaussian smearing of 0.06 eV, and k-points that span 60 Å or more. In its fixed potential we took the bands and their slopes at 108 k-points in r²SCAN. Our own script then continued each level linearly across its cell of that mesh, found the chemical potential at 300 K, and averaged the number of open channels over the electrons' energies. The bulk's values are calculated likewise, along the same direction. The nominal thickness is that of a layer that holds the conductor's atoms at the bulk's mean volume for an atom. The excess energy is at 0 K, over as much of the bulk crystal as its atoms make. 1 fΩ m² is 10⁻¹⁵ Ω m², and one quantum is 77.5 µS.", "structure_found_by": "It's a flat cut through the crystal. It keeps r²SCAN's bulk lattice along its plane, in the shortest repeat. PBEsol relaxed all its atoms, both as cut and from a shaken start with no symmetry. The shaken one ended no lower, to within 8 meV, so r²SCAN then relaxed the other. Longer repeats and other packings weren't searched, so it needn't be the lowest form, and a real film might reconstruct or break up. r²SCAN's relaxation has 0.1 eV of smearing, and k-points that span 40 Å or more. With those it also tried a start with parallel moments and one with mixed signs. No moment of 0.1 μB stayed that lowers the cell by 3 meV, so the final runs start with no spin.", "tests": "Our sums gave free electrons' exact conductance within 1% in one, two and three dimensions, but they can miscount at a node or a small gap, usually upwards, unless the mesh there is very fine. Several metals' bulk conductances are within about 1% of those that a second code, our DFT code, gave by another method, and CoSi's and CuAl2's within 3%. A finer mesh moved most tested bulks' by at most about 1%. In seven films, of Cu, Ru, Mo, NiAl, MoP, CoSi and NbAs, a cutoff of 600 eV, 5 Å more vacuum, denser k-points or a finer mesh for the bands moved r²SCAN's conductance by at most 1.1%, its excess energy by 0.4% and its work function by 0.03 eV (0.7%). ", "lab_check": "The conductance hasn't been checked against measurements. The work functions missed our check, on 24 clean faces of ten elements, in films of 1.5 nm or more, against Derry, Kern and Worth's recommended values (as arXiv:1902.07811 quotes them). On average r²SCAN's were 0.28 eV (5.9%) off, PBEsol's 0.20 eV (4.2%) and RPBE's 0.41 eV (8.7%), mostly too low, where our mark was 5%. Their changes between faces were 38 to 43% off, against a mark of 35%, though about 89% had the right sign.", "results": {"r²SCAN": {"ballistic_conductance_along": {"[001]": {"in_quanta_of_2e2_over_h_per_nm_of_width": 5.0, "per_area_of_the_cross_section_per_fOhm_m2": 0.375, "the_bulk's_per_fOhm_m2": 0.202, "over_the_bulk's": 1.85, "quanta_with_the_chemical_potential_shifted_by_eV": {"-0.2": 5.64, "-0.1": 5.28, "+0.1": 4.89, "+0.2": 4.87}, "conductivity_over_the_bulk's_if_all_states_had_one_lifetime": 1.48}, "[1-10]": {"in_quanta_of_2e2_over_h_per_nm_of_width": 5.09, "per_area_of_the_cross_section_per_fOhm_m2": 0.381, "the_bulk's_per_fOhm_m2": 0.196, "over_the_bulk's": 1.95, "quanta_with_the_chemical_potential_shifted_by_eV": {"-0.2": 5.97, "-0.1": 5.67, "+0.1": 5.04, "+0.2": 4.84}, "conductivity_over_the_bulk's_if_all_states_had_one_lifetime": 1.6}}, "density_of_states_at_the_chemical_potential_per_eV_and_atom_of_the_conductor": 0.286, "the_bulk's_density_of_states": 0.136, "work_function_eV": 4.67, "excess_energy_eV_per_atom": 0.332, "excess_energy_per_nominal_surface_J_m2": 1.9}, "PBEsol": {"lengths_scaled_by": 0.9981, "ballistic_conductance_along": {"[001]": {"in_quanta_of_2e2_over_h_per_nm_of_width": 5.09, "per_area_of_the_cross_section_per_fOhm_m2": 0.382, "the_bulk's_per_fOhm_m2": 0.209, "over_the_bulk's": 1.83, "quanta_with_the_chemical_potential_shifted_by_eV": {"-0.2": 5.76, "-0.1": 5.39, "+0.1": 4.93, "+0.2": 4.93}, "conductivity_over_the_bulk's_if_all_states_had_one_lifetime": 1.43}, "[1-10]": {"in_quanta_of_2e2_over_h_per_nm_of_width": 5.18, "per_area_of_the_cross_section_per_fOhm_m2": 0.389, "the_bulk's_per_fOhm_m2": 0.203, "over_the_bulk's": 1.92, "quanta_with_the_chemical_potential_shifted_by_eV": {"-0.2": 6.0, "-0.1": 5.77, "+0.1": 5.02, "+0.2": 4.9}, "conductivity_over_the_bulk's_if_all_states_had_one_lifetime": 1.55}}, "density_of_states_at_the_chemical_potential_per_eV_and_atom_of_the_conductor": 0.315, "the_bulk's_density_of_states": 0.149, "work_function_eV": 4.66, "excess_energy_eV_per_atom": 0.346, "excess_energy_per_nominal_surface_J_m2": 1.98}, "RPBE": {"lengths_scaled_by": 1.0133, "ballistic_conductance_along": {"[001]": {"in_quanta_of_2e2_over_h_per_nm_of_width": 4.97, "per_area_of_the_cross_section_per_fOhm_m2": 0.367, "the_bulk's_per_fOhm_m2": 0.232, "over_the_bulk's": 1.58, "quanta_with_the_chemical_potential_shifted_by_eV": {"-0.2": 5.85, "-0.1": 5.46, "+0.1": 4.88, "+0.2": 4.9}, "conductivity_over_the_bulk's_if_all_states_had_one_lifetime": 1.25}, "[1-10]": {"in_quanta_of_2e2_over_h_per_nm_of_width": 5.18, "per_area_of_the_cross_section_per_fOhm_m2": 0.383, "the_bulk's_per_fOhm_m2": 0.226, "over_the_bulk's": 1.69, "quanta_with_the_chemical_potential_shifted_by_eV": {"-0.2": 6.09, "-0.1": 5.82, "+0.1": 5.0, "+0.2": 4.97}, "conductivity_over_the_bulk's_if_all_states_had_one_lifetime": 1.39}}, "density_of_states_at_the_chemical_potential_per_eV_and_atom_of_the_conductor": 0.34, "the_bulk's_density_of_states": 0.185, "work_function_eV": 4.5, "excess_energy_eV_per_atom": 0.28, "excess_energy_per_nominal_surface_J_m2": 1.56}, "PBEsol+SOC": {"lengths_scaled_by": 0.9981, "ballistic_conductance_along": {"[001]": {"in_quanta_of_2e2_over_h_per_nm_of_width": 4.72, "per_area_of_the_cross_section_per_fOhm_m2": 0.354, "the_bulk's_per_fOhm_m2": 0.198, "over_the_bulk's": 1.79, "quanta_with_the_chemical_potential_shifted_by_eV": {"-0.2": 4.96, "-0.1": 4.67, "+0.1": 4.68, "+0.2": 4.87}, "conductivity_over_the_bulk's_if_all_states_had_one_lifetime": 1.46}, "[1-10]": {"in_quanta_of_2e2_over_h_per_nm_of_width": 5.0, "per_area_of_the_cross_section_per_fOhm_m2": 0.375, "the_bulk's_per_fOhm_m2": 0.199, "over_the_bulk's": 1.88, "quanta_with_the_chemical_potential_shifted_by_eV": {"-0.2": 5.48, "-0.1": 5.19, "+0.1": 4.75, "+0.2": 4.77}, "conductivity_over_the_bulk's_if_all_states_had_one_lifetime": 1.63}}, "density_of_states_at_the_chemical_potential_per_eV_and_atom_of_the_conductor": 0.345, "the_bulk's_density_of_states": 0.167}}, "agreement_on_the_conductance_per_area": {"[001]": {"range_across_methods_as_percent_of_their_mean": 7, "it_is": "above the bulk's in every method"}, "[1-10]": {"range_across_methods_as_percent_of_their_mean": 4, "it_is": "above the bulk's in every method"}}, "inside_the_film": {"about": "In r²SCAN. The shares of the conductance along [001] weigh each state by its projections on the atoms' spheres, which favour d orbitals.", "layers": 18, "spacings_of_the_top_layers_in_the_bulk_and_here_A": [[0.649, 0.541], [0.656, 0.587], [0.413, 0.291]], "percent_of_the_conductance_by_layer_from_the_top": [["Al", 2.1], ["AlPt", 9.7], ["Pt", 8.3], ["Pt", 6.2], ["AlPt", 7.5], ["Al", 1.1], ["Al", 0.7], ["AlPt", 6.7], ["Pt", 7.6], ["Pt", 7.6], ["AlPt", 6.7], ["Al", 0.7], ["Al", 1.1], ["AlPt", 7.5], ["Pt", 6.2], ["Pt", 8.3], ["AlPt", 9.7], ["Al", 2.1]]}, "structure_in_r²SCAN": {"repeat_A": [[4.8774, 0.0, 0.0], [0.0, 6.8977, 0.0]], "currents'_directions": {"[001]": [1.0, 0.0, 0.0], "[1-10]": [0.0, 1.0, 0.0]}, "atoms_A": [["Al", 6.64, 1.628, 7.695], ["Pt", 4.185, 1.037, 8.232], ["Al", 5.575, 5.801, 8.239], ["Pt", 7.995, 5.261, 8.823], ["Pt", 5.612, 3.458, 9.114], ["Pt", 6.557, 0.666, 10.022], ["Al", 8.084, 2.883, 9.735], ["Al", 4.113, -0.018, 10.543], ["Al", 6.572, 5.125, 10.92], ["Pt", 4.142, 4.509, 11.61], ["Al", 5.614, 2.386, 11.589], ["Pt", 8.07, 1.747, 12.193], ["Pt", 5.631, -0.023, 12.707], ["Pt", 6.581, 4.113, 13.29], ["Al", 8.053, 6.236, 13.311], ["Al", 4.134, 3.497, 13.98], ["Al", 6.552, 1.743, 14.357], ["Pt", 4.119, 1.058, 14.878], ["Al", 5.646, 5.739, 15.165], ["Pt", 8.05, 5.164, 15.786], ["Pt", 5.557, 3.361, 16.077], ["Pt", 6.624, 0.687, 16.668], ["Al", 8.014, 2.821, 16.661], ["Al", 4.201, 0.096, 17.205]]}, "run_times": ["r²SCAN relaxation of a bulk crystal, in VASP, 2 runs (8 atoms): 48 to 188 s each on 16 vCPUs (AMD EPYC).", "r²SCAN bands of a bulk crystal, in VASP (8 atoms): 1,477 s on 32 vCPUs (AMD EPYC).", "PBEsol relaxation of a bulk crystal, in VASP, 2 runs (8 atoms): 23 to 57 s each on 16 vCPUs (AMD EPYC, Intel Xeon).", "PBEsol bands of a bulk crystal, in VASP (8 atoms): 867 s on 32 vCPUs (Intel Xeon).", "RPBE relaxation of a bulk crystal, in VASP, 2 runs (8 atoms): 16 to 48 s each on 16 vCPUs (Intel Xeon).", "RPBE bands of a bulk crystal, in VASP (8 atoms): 452 s on 32 vCPUs (AMD EPYC).", "PBEsol bands with spin–orbit coupling of a bulk crystal, in VASP (8 atoms): 1,218 s on 32 vCPUs (Intel Xeon).", "PBEsol relaxation of a film, in VASP, 2 runs (24 atoms): 686 to 692 s each on 32 vCPUs (Intel Xeon).", "r²SCAN relaxation of a film, in VASP (24 atoms): 906 s on 32 vCPUs (AMD EPYC).", "r²SCAN single point of a film, in VASP, 2 runs (24 atoms): 781 to 1,797 s each on 32 vCPUs (AMD EPYC).", "r²SCAN bands of a film, in VASP (24 atoms): 3,003 s on 32 vCPUs (Intel Xeon).", "r²SCAN single point of a bulk crystal, in VASP (8 atoms): 705 s on 16 vCPUs (AMD EPYC).", "PBEsol bands of a film, in VASP (24 atoms): 962 s on 32 vCPUs (Intel Xeon).", "PBEsol single point of a bulk crystal, in VASP (8 atoms): 178 s on 16 vCPUs (AMD EPYC).", "RPBE bands of a film, in VASP (24 atoms): 1,705 s on 32 vCPUs (Intel Xeon).", "RPBE single point of a bulk crystal, in VASP (8 atoms): 306 s on 16 vCPUs (AMD EPYC).", "PBEsol bands with spin–orbit coupling of a film, in VASP (24 atoms): 3,390 s on 32 vCPUs (Intel Xeon)."]}